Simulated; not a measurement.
{"material": "amorphous Hf₀.₈Al₀.₂O₁.₉ on Si", "family": "amorphous insulators on silicon, germanium and other cubic channels", "design": {"channel": "Si", "host": "Hf", "guest": "Al", "share": 0.2, "nitrogen": 0}, "what": "one cell of amorphous Hf₀.₈Al₀.₂O₁.₉", "formula": "Al8Hf32O76", "method": "Quenched from the melt with the learned potential PET-MAD, which also gave the vibrations, and relaxed with its cell in r²SCAN (our DFT code). The gap with vibrations is from one snapshot, so its difference from the gap at rest is noisy. A gap is at Γ. It passes over one filled level for every 20 anions, and up to as many empty ones that are spread over fewer than ten atoms. The optical permittivity is from r²SCAN in VASP.", "check_against_measurements": {"summary": "This method failed its check, against internal photoemission from one group on 12 channels and photoemission from seven groups on silicon. Between channels, a change in the insulator's conduction edge over the channel's valence edge was 0.68 eV off (root mean square), where 0.5 was allowed and predicting no change gives 0.70. A change of insulator was 0.69 eV off for electrons, against 0.64, and 0.87 for holes, against 0.92. Without silica, both were about twice as far off as predicting no change. Against internal photoemission, the conduction edges of insulators other than silica lay 0.5 eV too low on silicon, on average, and 0.5 eV too high on germanium. Barriers for holes were 0.7 eV too high on average, and Al₂O₃'s and HfO₂'s on silicon 0.9 to 2.3 eV too high. Nine of the alloy channels weren't compared, SiGe among them. The channel's gap, which the barrier for electrons subtracts, is unchecked, as are the density, the permittivity and the bonds.", "properties": {}}, "caveats": ["By our own rule, a cell is partly crystallised if its cations' strongest Bragg peak is over half a perfect crystal's. Glassy ones have 0.15 to 0.4 of it, and some lie between.", "The hybrid's gaps of these glasses can miss those of real films by about 2 eV either way. Silica's is 9.9 eV against a measured 8.9 (Afanas'ev and Stesmans, 2000)."], "quench_ps": 14.7, "partly_crystallised": false, "density_g_cm3": 7.856, "optical_permittivity_zz": 3.791, "gap_ev": {"r2scan": 4.603, "hse06": 5.686, "dielectric_dependent_pbe0": 6.573, "dielectric_dependent_pbe0_with_vibrations": 6.382}, "cations": {"Al": {"anions_around": 4.25, "median_bond_angstrom": 1.78}, "Hf": {"anions_around": 6.25, "median_bond_angstrom": 2.112}}, "largest_force_left_ev_angstrom": 0.019, "structure_from_learned_potential": {"lattice_angstrom": [[11.477, 0.0, 0.0], [0.0, 11.477, 0.0], [0.0, 0.0, 11.477]], "sites_fractional": [["O", 0.1512, 0.9617, 0.3769], ["Al", 0.1158, 0.2766, 0.8576], ["O", 0.9841, 0.8923, 0.2118], ["O", 0.0131, 0.4976, 0.4021], ["Hf", 0.8681, 0.5741, 0.0301], ["O", 0.6974, 0.9823, 0.5821], ["Hf", 0.1556, 0.7279, 0.761], ["O", 0.7489, 0.7824, 0.3362], ["Hf", 0.2666, 0.4853, 0.6684], ["O", 0.7729, 0.6414, 0.8747], ["O", 0.3314, 0.438, 0.2841], ["Hf", 0.0549, 0.042, 0.2551], ["O", 0.4349, 0.4957, 0.5827], ["Hf", 0.7166, 0.8111, 0.9435], ["O", 0.9549, 0.4928, 0.8844], ["O", 0.2114, 0.8048, 0.1163], ["Hf", 0.493, 0.6752, 0.6671], ["Hf", 0.2902, 0.0547, 0.4463], ["O", 0.5693, 0.7086, 0.963], ["Hf", 0.1421, 0.6234, 0.4447], ["O", 0.1558, 0.4172, 0.8058], ["O", 0.5658, 0.9261, 0.4273], ["O", 0.35, 0.2583, 0.146], ["O", 0.4019, 0.0611, 0.3068], ["O", 0.6642, 0.5784, 0.1023], ["Hf", 0.2211, 0.9368, 0.0169], ["O", 0.5029, 0.1637, 0.8412], ["O", 0.1404, 0.6048, 0.2613], ["Hf", 0.688, 0.8112, 0.4942], ["O", 0.6209, 0.1476, 0.3847], ["O", 0.0407, 0.7552, 0.4373], ["Hf", 0.4603, 0.9742, 0.8309], ["O", 0.1324, 0.6036, 0.627], ["O", 0.312, 0.6685, 0.4119], ["O", 0.921, 0.3332, 0.675], ["O", 0.9376, 0.0487, 0.407], ["O", 0.3451, 0.9036, 0.4933], ["Hf", 0.0243, 0.9093, 0.5019], ["Hf", 0.4715, 0.2346, 0.2849], ["O", 0.7797, 0.1247, 0.7501], ["O", 0.3291, 0.2422, 0.4295], ["Hf", 0.4606, 0.2969, 0.5666], ["Hf", 0.8702, 0.2741, 0.0771], ["O", 0.5497, 0.1138, 0.154], ["Al", 0.1064, 0.4995, 0.933], ["Al", 0.5846, 0.0581, 0.5085], ["Hf", 0.8, 0.157, 0.337], ["O", 0.6168, 0.9683, 0.9103], ["O", 0.7552, 0.4714, 0.4102], ["O", 0.777, 0.299, 0.2352], ["O", 0.3438, 0.3149, 0.7045], ["Al", 0.3559, 0.2106, 0.8181], ["O", 0.0406, 0.5561, 0.074], ["O", 0.7891, 0.8645, 0.7905], ["Hf", 0.9775, 0.1871, 0.5944], ["Al", 0.8058, 0.9847, 0.6945], ["O", 0.3116, 0.0659, 0.7676], ["O", 0.8691, 0.5376, 0.2105], ["O", 0.4509, 0.8121, 0.2639], ["O", 0.5531, 0.5592, 0.7705], ["Al", 0.4069, 0.7927, 0.4138], ["Hf", 0.6768, 0.0556, 0.0488], ["O", 0.7495, 0.1962, 0.9812], ["Hf", 0.545, 0.9664, 0.2588], ["Hf", 0.2108, 0.6363, 0.1038], ["O", 0.7874, 0.4196, 0.0406], ["O", 0.9909, 0.72, 0.7838], ["O", 0.5513, 0.3628, 0.1897], ["O", 0.8598, 0.8202, 0.5646], ["O", 0.1472, 0.0841, 0.5628], ["O", 0.8421, 0.2469, 0.4838], ["O", 0.4537, 0.1145, 0.5604], ["O", 0.61, 0.2758, 0.6422], ["Hf", 0.1483, 0.016, 0.7255], ["Hf", 0.179, 0.2551, 0.1088], ["O", 0.8091, 0.9482, 0.0316], ["O", 0.9544, 0.01, 0.6491], ["O", 0.171, 0.1816, 0.2818], ["O", 0.8586, 0.5401, 0.6436], ["O", 0.065, 0.2935, 0.4923], ["Hf", 0.8403, 0.7091, 0.7048], ["O", 0.1776, 0.6392, 0.9215], ["Hf", 0.6992, 0.4658, 0.2436], ["Al", 0.8691, 0.4438, 0.7669], ["O", 0.7329, 0.0143, 0.2388], ["Hf", 0.6227, 0.5277, 0.9159], ["O", 0.2461, 0.2266, 0.9254], ["Hf", 0.4292, 0.5257, 0.4019], ["O", 0.2389, 0.4607, 0.4939], ["O", 0.6717, 0.7133, 0.64], ["O", 0.1429, 0.0729, 0.0915], ["O", 0.4971, 0.4171, 0.9591], ["Hf", 0.1838, 0.3373, 0.3745], ["O", 0.3859, 0.6086, 0.1075], ["O", 0.0685, 0.1716, 0.7613], ["Hf", 0.4034, 0.4241, 0.102], ["O", 0.1598, 0.8942, 0.8611], ["O", 0.5146, 0.3628, 0.4132], ["O", 0.2278, 0.4387, 0.042], ["O", 0.1372, 0.8615, 0.6377], ["Hf", 0.886, 0.4255, 0.5039], ["O", 0.7307, 0.4, 0.822], ["O", 0.3219, 0.641, 0.7261], ["Al", 0.0181, 0.5104, 0.2378], ["O", 0.0314, 0.286, 0.9903], ["O", 0.0824, 0.3679, 0.2199], ["Hf", 0.5362, 0.698, 0.1439], ["O", 0.3845, 0.9478, 0.9805], ["O", 0.8284, 0.7397, 0.0681], ["O", 0.5522, 0.5804, 0.2878], ["Hf", 0.6658, 0.2374, 0.7975], ["O", 0.5173, 0.7107, 0.4885], ["O", 0.6204, 0.8611, 0.124], ["Hf", 0.8212, 0.8591, 0.1966], ["O", 0.9242, 0.15, 0.1953], ["O", 0.4717, 0.837, 0.7352]]}, "structure_after_r2scan": {"lattice_angstrom": [[11.276, 0.055, 0.287], [0.055, 11.738, 0.042], [0.287, 0.042, 11.415]], "sites_fractional": [["O", 0.1559, 0.9694, 0.3787], ["Al", 0.1144, 0.2791, 0.8564], ["O", 0.0167, 0.9086, 0.1642], ["O", 0.0076, 0.5007, 0.4052], ["Hf", 0.8641, 0.5756, 0.0346], ["O", 0.6939, 0.9789, 0.5854], ["Hf", 0.1534, 0.729, 0.7586], ["O", 0.7755, 0.7956, 0.3336], ["Hf", 0.2666, 0.4854, 0.6606], ["O", 0.7697, 0.6445, 0.8757], ["O", 0.3312, 0.427, 0.2785], ["Hf", 0.0628, 0.0486, 0.2569], ["O", 0.4346, 0.4782, 0.5746], ["Hf", 0.7172, 0.8111, 0.9496], ["O", 0.9532, 0.4955, 0.8869], ["O", 0.2273, 0.7861, 0.1144], ["Hf", 0.4914, 0.6977, 0.6723], ["Hf", 0.2948, 0.0543, 0.4538], ["O", 0.5639, 0.7143, 0.9687], ["Hf", 0.1388, 0.6231, 0.4415], ["O", 0.1535, 0.4167, 0.8011], ["O", 0.5797, 0.9296, 0.4188], ["O", 0.3536, 0.2552, 0.1391], ["O", 0.4053, 0.0598, 0.3085], ["O", 0.6691, 0.5808, 0.0996], ["Hf", 0.1818, 0.921, 0.0306], ["O", 0.495, 0.1621, 0.8448], ["O", 0.1443, 0.5976, 0.2587], ["Hf", 0.6969, 0.8152, 0.4907], ["O", 0.6226, 0.1478, 0.39], ["O", 0.0554, 0.7643, 0.43], ["Hf", 0.4502, 0.9787, 0.8507], ["O", 0.1308, 0.6063, 0.6238], ["O", 0.3165, 0.6631, 0.4141], ["O", 0.9108, 0.3321, 0.6841], ["O", 0.9272, 0.0228, 0.3895], ["O", 0.3473, 0.9028, 0.4955], ["Hf", 0.0233, 0.9105, 0.5035], ["Hf", 0.4722, 0.2312, 0.2763], ["O", 0.7515, 0.1228, 0.7658], ["O", 0.3307, 0.2396, 0.4256], ["Hf", 0.4683, 0.2938, 0.5605], ["Hf", 0.8697, 0.2751, 0.0832], ["O", 0.5544, 0.1115, 0.1519], ["Al", 0.1064, 0.4978, 0.9314], ["Al", 0.5834, 0.0518, 0.5085], ["Hf", 0.8004, 0.153, 0.3404], ["O", 0.6067, 0.9636, 0.9273], ["O", 0.7536, 0.4586, 0.4149], ["O", 0.7733, 0.2947, 0.2441], ["O", 0.3388, 0.3087, 0.6948], ["Al", 0.3506, 0.2058, 0.8073], ["O", 0.0405, 0.5533, 0.0752], ["O", 0.7832, 0.8646, 0.7892], ["Hf", 0.9797, 0.1916, 0.6062], ["Al", 0.7912, 0.9915, 0.7032], ["O", 0.3047, 0.0636, 0.7675], ["O", 0.8656, 0.5417, 0.218], ["O", 0.4522, 0.8115, 0.2671], ["O", 0.5408, 0.5726, 0.7704], ["Al", 0.4041, 0.788, 0.4169], ["Hf", 0.6882, 0.0592, 0.0427], ["O", 0.753, 0.2043, 0.9836], ["Hf", 0.5484, 0.9619, 0.254], ["Hf", 0.2174, 0.6252, 0.0961], ["O", 0.7928, 0.4196, 0.0589], ["O", 0.9874, 0.7155, 0.7873], ["O", 0.5537, 0.362, 0.1793], ["O", 0.8677, 0.8169, 0.5624], ["O", 0.1435, 0.0875, 0.569], ["O", 0.8511, 0.2353, 0.4853], ["O", 0.452, 0.1134, 0.5631], ["O", 0.6094, 0.2864, 0.6506], ["Hf", 0.1407, 0.0145, 0.734], ["Hf", 0.1805, 0.2546, 0.1043], ["O", 0.8184, 0.9482, 0.0192], ["O", 0.941, 0.0179, 0.6484], ["O", 0.1689, 0.185, 0.2819], ["O", 0.8616, 0.5408, 0.6444], ["O", 0.0647, 0.3019, 0.5013], ["Hf", 0.8406, 0.71, 0.7027], ["O", 0.1797, 0.6344, 0.9145], ["Hf", 0.6994, 0.4611, 0.2461], ["Al", 0.8695, 0.45, 0.7709], ["O", 0.7386, 0.0166, 0.2256], ["Hf", 0.6158, 0.5395, 0.9091], ["O", 0.245, 0.2323, 0.9207], ["Hf", 0.4214, 0.5112, 0.3976], ["O", 0.2379, 0.462, 0.4866], ["O", 0.6745, 0.7173, 0.6398], ["O", 0.1509, 0.0804, 0.0902], ["O", 0.5103, 0.4041, 0.9448], ["Hf", 0.1848, 0.3362, 0.3715], ["O", 0.3961, 0.5931, 0.1055], ["O", 0.0618, 0.1703, 0.7719], ["Hf", 0.4094, 0.4148, 0.09], ["O", 0.1424, 0.891, 0.8655], ["O", 0.52, 0.3572, 0.4006], ["O", 0.2329, 0.4368, 0.034], ["O", 0.1322, 0.867, 0.6413], ["Hf", 0.8834, 0.4198, 0.5082], ["O", 0.7275, 0.4123, 0.8293], ["O", 0.3201, 0.6424, 0.7101], ["Al", 0.0169, 0.5097, 0.239], ["O", 0.0321, 0.2936, 0.9931], ["O", 0.0817, 0.3686, 0.2227], ["Hf", 0.5366, 0.6945, 0.1491], ["O", 0.35, 0.9512, 0.9873], ["O", 0.8416, 0.7434, 0.0661], ["O", 0.5535, 0.579, 0.2932], ["Hf", 0.6525, 0.2528, 0.8093], ["O", 0.5221, 0.7278, 0.4952], ["O", 0.6355, 0.8499, 0.1304], ["Hf", 0.8425, 0.8689, 0.1855], ["O", 0.9314, 0.1542, 0.1981], ["O", 0.4635, 0.8454, 0.7506]]}, "run_times": ["r²SCAN and HSE06 on the channel's crystal in our DFT code (8 atoms): 26 s on 16 vCPUs (Intel Xeon).", "melt, quench and vibrations of the glass with PET-MAD, 6 runs (116 atoms): 1,861 to 2,797 s each on 4 vCPUs (AMD EPYC).", "r²SCAN relaxation of the glass in our DFT code, 6 runs (116 atoms): 190 to 754 s each on 16 vCPUs (AMD EPYC, Intel Xeon).", "levels of the glass in our DFT code, once with HSE06 and twice with dielectric-dependent PBE0, 6 runs (116 atoms): 586 to 992 s each on 16 vCPUs (AMD EPYC, Intel Xeon).", "melt and quench of the insulator on the channel with PET-MAD, 10 runs (220 atoms): 647 to 1,498 s each on 16 vCPUs (AMD EPYC, Intel Xeon).", "r²SCAN relaxation of the stack in our DFT code, 10 runs (220 atoms): 122 to 274 s each on 16 vCPUs (AMD EPYC, Intel Xeon)."]}